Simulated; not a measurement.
{"formula": "LaInS3", "space_group": "Pnma", "property": "elastic stiffness", "method": {"name": "r²SCAN, from the stresses under strains of about 1% with the atoms relaxed, at 0 K", "program": "dft", "known_error": "In our tests of r²SCAN on semiconductors and insulators without moments, the bulk modulus was typically 6% from the measured one (167 crystals), and the shear modulus 4%, mostly too high (57)."}, "notes": ["The constants are the independent ones, in Voigt's notation, with x along a and y in the plane of a and b.", "The first three moduli are a polycrystal's, as Hill's means of Reuss's and Voigt's bounds, and they give the sound speeds and the Debye temperature. The hydrostatic bulk modulus is a single crystal's, in the limit of zero pressure. The minimum conductivity is Cahill's estimate of what vibrations alone would carry in the same solid fully disordered, at high temperature, and isn't the crystal's.", "An elastically stable crystal can still have unstable vibrations.", "The remaining notes are on the crystal's structure and ground state.", "The gap in r²SCAN is typically 20 to 30% too narrow, by our tests."], "values": {"bulk_modulus_GPa": 79.5, "shear_modulus_GPa": 39.1, "young_modulus_GPa": 101, "poisson_ratio": 0.29, "elastically_stable": true, "elastic_constants_GPa": {"C11": 108, "C12": 52.6, "C13": 58.9, "C22": 135, "C23": 57.2, "C33": 141, "C44": 45.4, "C55": 38.9, "C66": 41.3}, "density_g_per_cm3": 5.23, "hydrostatic_bulk_modulus_GPa": 78.9, "bulk_modulus_bounds_GPa": [78.9, 80.2], "shear_modulus_bounds_GPa": [38.7, 39.5], "universal_anisotropy_index": 0.11, "bulk_over_shear_modulus": 2.03, "young_moduli_along_x_y_z_GPa": [76.3, 102, 102], "linear_compressibilities_along_x_y_z_per_TPa": [5.63, 3.89, 3.16], "longitudinal_sound_speed_km_per_s": 5.02, "transverse_sound_speed_km_per_s": 2.73, "mean_sound_speed_km_per_s": 3.05, "debye_temperature_K": 323, "minimum_lattice_thermal_conductivity_W_per_m_K": 0.74}, "measured": ["Measured on InLaS3 (orthorhombic, Pbam): density 4.71 g/cm³ (X-ray density).", "Measured on InLaS3 (orthorhombic, Pbam): density 4.73 g/cm³ (directly measured density)."], "structure": {"cell": {"a": 8.061, "b": 4.034, "c": 13.656}, "sites": [["La", "4c", 0.0942, 0.25, 0.1692], ["In", "4c", 0.3387, 0.25, 0.9414], ["S", "4c", 0.1824, 0.25, 0.783], ["S", "4c", 0.3491, 0.25, 0.5118], ["S", "4c", 0.4756, 0.25, 0.1151]], "relaxed_in": "r²SCAN", "starting_structure": "a calculated one from the Open Quantum Materials Database"}, "ground_state": {"method": "r²SCAN", "program": "dft", "energy_above_hull_meV_per_atom": 20, "magnetic_order": "none"}, "run_times": {"this_property": ["r²SCAN relaxation in a fixed cell for the elastic constants, 7 runs (20 atoms, 48 k-points): from 14 s (3 steps) to 27 s (5 steps) on 16 vCPUs (AMD EPYC), summing to 2.7 min."]}}